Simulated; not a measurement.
{"step": "cyclo[C(CH2CH3)(O)CHCHCHCH]* + O* → cyclo[C(CH2CH3)(O)CHCCHCH]* + OH*", "face": "Ir(100)", "about": "Part of a network of reactions for the thermal atomic layer deposition of Ir on itself. The slab was cut from the crystal at rev-vdW-DF2's lattice (a = 3.859 Å), and is 7.7 Å thick, with its lowest 60% of atoms held. In rev-vdW-DF2 its surface energy is 22% above that of the lowest face that was tried, (111). In rev-vdW-DF2's tests of this slab with Cl, CO and an adatom, a finer k-mesh than the energies' moved an energy of adsorption by up to 0.009 eV (0.5%), a wider cell (where the site was the same) by 0.02 eV (0.9%), and more held layers by 0.06 eV (3.3%), where the percentages are of those energies' mean size. This face is as it was cut. A real clean Ir(100) takes on a denser, nearly hexagonal top layer, which many adsorbates undo, and which wasn't calculated.", "method": "Plane-wave PAW DFT in our DFT code. rev-vdW-DF2 made the structures and vibrations, from starts that learned potentials proposed, and r²SCAN+rVV10, optB88-vdW and RPBE are single points on those structures. optB88-vdW is close kin to rev-vdW-DF2, so their agreement shows little, and RPBE has no dispersion, so it binds large fragments too weakly. A star marks what is adsorbed. Each fragment is alone in its cell on a clean face, where a film that grows is crowded and rough. Energies are electronic, with no zero-point energy unless they say so. The slab is Ir80, with its lowest 48 atoms held, in a cell of 1.19 nm² by 27.5 Å, with a dipole correction. Its k-mesh is 2×2 shifted for structures and 3×3 shifted for energies, which are extrapolated from a Gaussian smearing of 0.2 eV. Each energy had a search for lower electronic states. rev-vdW-DF2's also tested for a magnet, and the other methods have spin only where it found one. Wavenumbers are with the slab held still, so by the reduced mass the stretch of a bond to one of its atoms is too low, by up to about half where that atom is much the lighter. Reactants and products are each at their lowest found, and apart, from runs that aren't among those timed here. Atoms count as bonded within 1.22 times the sum of their covalent radii plus 0.1 Å, and hollows of different stacking aren't told apart.", "search": "The learned potential PET-MAD began 18 scans and 40 guesses with the bonds half made, and refined the lowest, which it also tried at 24 other places. Another learned potential climbed from 32 copies of the lowest tops. DFT tried 4 of the lowest paths, and a lower one may exist. Moves between sites and conformers are taken to be faster than the step. One calculator jumped between all these structures, which is the likely cause of any warning on its trajectory's energy.", "known_errors": ["Against 15 barriers of small molecules on Ru, Rh, Ir and NiAl, derived from measurements (three are those of functionals that match molecular beams, one of them RPBE), the mean absolute error was 0.41 eV (46% of the mean size) in rev-vdW-DF2, 0.50 (55%) in r²SCAN+rVV10, 0.35 (39%) in optB88-vdW and 0.16 (18%) in RPBE. On average rev-vdW-DF2 put the 7 from the gas 0.56 eV (77%) too low, the 5 splittings on the surface 0.29 eV (31%) too low and the 3 recombinations 0.28 eV (22%) too high. In rev-vdW-DF2, 29 differences between them of over 0.2 eV (0.87 on average) were 58% off, and 86% had the right sign. So rev-vdW-DF2 missed our pass mark (0.2 eV and 25%, with differences under 50% off and 85% right in sign). RPBE met it. Trends between faces are barely tested. No measured case had a halogen, a precursor or a large ligand, or was on Mo or a silicide.", "A random 162 steps were searched again on PET-MAD alone, about three times as hard and from another seed. In rev-vdW-DF2 its top was over 0.1 eV lower (about 14% of a typical barrier) in 24, and that much higher in 11. Only 10 of the lower ones were converged saddles that lead to the products, and those were at most 0.5 eV lower.", "As a test of the program alone, VASP made r²SCAN+rVV10 single points on the same structures for 1099 steps of smaller fragments without spin. Its barriers differed from our DFT code's by a mean 0.004 eV (0.6% of their mean size), and by at most 0.03."], "outcome": "The top is a saddle that was converged on DFT's forces, with a negative curvature along its mode. DFT relaxations from its two sides gave the structures before and after it. Those could stop at 0.05 eV/Å, so either may be a shelf and no true minimum.", "top_above_the_reactants_eV": {"rev-vdW-DF2": 1.28, "r²SCAN+rVV10": 1.38, "optB88-vdW": 1.33, "RPBE": 1.22, "range": "0.16 eV, 12% of their mean size (0.10 eV without RPBE)"}, "reaction_energy_eV": {"rev-vdW-DF2": 0.28, "r²SCAN+rVV10": 0.23, "optB88-vdW": 0.37, "RPBE": 0.32, "range": "0.14 eV, 47% of their mean size (0.14 eV without RPBE)", "signs": "agree"}, "rates": {"about": "By transition-state theory, at kT/h over the highest in free energy of the top and the two sides, with no tunnelling, diffusion or count of equivalent paths. Where two fragments meet, a constant is per site, and is to be multiplied by both coverages. The adsorbate's atoms vibrate harmonically on a rigid slab, with imaginary modes and those under 50 cm⁻¹ raised to that, which understates the entropy of what is loosely bound.", "°C": [200, 300, 400], "forward": {"rev-vdW-DF2_zero_point_change_to_the_top_eV": -0.12, "rev-vdW-DF2_prefactor_over_the_top_at_300_°C_per_s": "4.7e+12", "log10_rate_constant_per_s": {"rev-vdW-DF2": [0.2, 2.4, 4.0], "r²SCAN+rVV10": [-0.9, 1.5, 3.2], "optB88-vdW": [-0.3, 2.0, 3.6], "RPBE": [0.9, 3.0, 4.5], "range": [1.8, 1.5, 1.3], "range_without_RPBE": [1.1, 0.9, 0.8]}}, "backward": {"rev-vdW-DF2_zero_point_change_to_the_top_eV": -0.07, "rev-vdW-DF2_prefactor_over_the_top_at_300_°C_per_s": "4.8e+12", "log10_rate_constant_per_s": {"rev-vdW-DF2": [2.7, 4.5, 5.7], "r²SCAN+rVV10": [1.1, 3.1, 4.5], "optB88-vdW": [3.2, 4.8, 6.0], "RPBE": [3.9, 5.4, 6.5], "range": [2.8, 2.3, 2.0], "range_without_RPBE": [2.1, 1.7, 1.5]}}}, "in_rev-vdW-DF2": {"apart": {"cyclo[C(CH2CH3)(O)CHCHCHCH]*": "O to 2 Ir; C to 1 Ir (×4)", "O*": "O to 2 Ir", "cyclo[C(CH2CH3)(O)CHCCHCH]*": "O to 2 Ir; C to 1 Ir (×2); C to 2 Ir (×2)", "OH*": "O to 2 Ir"}, "along_the_path": {"before": {"eV_against_the_top_on_the_structures_mesh": -1.15, "parting_C14–H15_Å": 1.09, "forming_H15–O18_Å": 2.22, "bonded": "O to 1 Ir; C to 1 Ir (×4); O to 2 Ir"}, "top": {"eV_against_the_top_on_the_structures_mesh": 0.0, "parting_C14–H15_Å": 1.63, "forming_H15–O18_Å": 1.06, "bonded": "O to 1 Ir; C to 1 Ir (×4); O to 2 Ir"}, "after": {"eV_against_the_top_on_the_structures_mesh": -0.01, "parting_C14–H15_Å": 1.86, "forming_H15–O18_Å": 1.01, "bonded": "O to 1 Ir; C to 1 Ir (×4); O to 2 Ir"}}, "at_the_top": {"bonds_to_the_slab_Å": {"O9–Ir(s)": [1.95], "C10–Ir(s)": [2.14], "C12–Ir(s)": [2.24], "C14–Ir(s)": [2.09], "C16–Ir(s)": [2.14], "O18–Ir(s)": [2.07, 2.07]}, "own_bonds_Å": {"C1–C5": 1.53, "C5–C8": 1.54, "C8–O9": 1.4, "C8–C10": 1.56, "C10–C12": 1.48, "C12–C14": 1.44, "C8–C16": 1.58, "C14–C16": 1.47}, "bader_charge_e": -1.12, "bader_charges_e": {"C1": 0.03, "C5": 0.05, "C8": 0.55, "O9": -0.92, "C10": -0.12, "C12": -0.1, "C14": -0.26, "C16": -0.13, "O18": -0.93}, "work_function_eV": {"clean": 5.81, "with_it": 5.04}, "d_band_centre_of_the_bonded_atoms_when_clean_eV": -2.02, "largest_move_of_a_slab_atom_Å": 0.12, "wavenumbers_cm-1": "154i 76 95 126 162 180 225 263 274 328 378 386 422 458 468 537 586 593 661 697 739 771 793 875 899 924 936 962 970 988 997 1044 1067 1114 1124 1128 1187 1200 1256 1265 1304 1363 1419 1447 1452 1959 2932 2950 2969 2978 3009 3016 3027 3073", "structure_Å": "C1 0.00 0.00 4.65; H2 0.37 1.03 4.52; H3 0.00 -0.21 5.73; H4 0.72 -0.68 4.17; C5 -1.40 -0.19 4.08; H6 -2.12 0.51 4.54; H7 -1.76 -1.21 4.30; C8 -1.47 -0.02 2.54; O9 -0.58 -0.94 1.98; C10 -1.20 1.47 2.14; H11 -0.43 1.96 2.74; C12 -2.54 2.08 2.14; H13 -2.72 3.10 2.49; C14 -3.55 1.07 2.00; H15 -5.15 0.77 1.95; C16 -2.96 -0.27 2.07; H17 -3.47 -1.05 2.67; O18 -6.12 0.56 1.57; Ir(s) -0.64 -0.89 0.03; Ir(s) -0.69 1.87 0.10; Ir(s) -3.47 1.94 0.10; Ir(s) -3.36 -0.85 0.06; Ir(s) -6.15 -0.89 0.09; Ir(s) -6.22 1.96 0.05"}}, "run_times": ["a search for a fragment's poses with the learned potential PET-MAD (97 atoms): 939 s on 16 vCPUs (Intel Xeon).", "a search for a step's saddles with the learned potential PET-MAD (98 atoms): 1,524 s on 16 vCPUs (AMD EPYC).", "rev-vdW-DF2 search for a saddle and its ends in our DFT code, with the learned potential PET-MAD choosing the steps, 2 runs (98 atoms): 533 to 1,842 s each on 16 vCPUs (AMD EPYC, Intel Xeon).", "rev-vdW-DF2 relaxation of a slab in our DFT code (80 atoms): 58 s on 16 vCPUs (Intel Xeon).", "rev-vdW-DF2 single point on a slab in our DFT code, with a search for lower electronic states, 3 runs (80 to 98 atoms): 70 to 659 s each on 16 vCPUs (AMD EPYC, Intel Xeon).", "r²SCAN+rVV10 single point on a slab in our DFT code, with a search for lower electronic states, 2 runs (80 to 98 atoms): 261 to 385 s each on 16 vCPUs (AMD EPYC).", "optB88-vdW single point on a slab in our DFT code, with a search for lower electronic states, 2 runs (80 to 98 atoms): 65 to 148 s each on 16 vCPUs (AMD EPYC, Intel Xeon).", "RPBE single point on a slab in our DFT code, with a search for lower electronic states, 2 runs (80 to 98 atoms): 49 to 163 s each on 16 vCPUs (AMD EPYC, Intel Xeon).", "searches for saddles and their ends with a learned potential, and not DFT (98 atoms): 17 s on one shared H100.", "rev-vdW-DF2 force constants of an adsorbate by finite differences in our DFT code, 3 runs (98 atoms): 817 to 882 s each on 16 vCPUs (AMD EPYC)."]}